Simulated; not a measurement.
{"formula": "Sr2ScGaO5", "space_group": "Ima2", "property": "point defect", "of": {"defect": "Zr on Sc's site"}, "method": {"name": "HSE06 supercell at one k-point, with the atoms held where r²SCAN left them after a search in PBEsol, and corrected for its size", "program": "VASP 6.6.1, with our DFT code for the band gap and the permittivities, and pydefect 0.10.1 for the correction"}, "notes": ["Charges from +1 to −1 were calculated, in a supercell of 90 atoms whose images lie 11.8 Å apart. There, at one mean-value k-point, away from Γ, VASP relaxed eleven defect structures with PBEsol, and then, with r²SCAN, the best at each charge that the defect held. A relaxation stops, often at its first step in the second functional, once it is predicted to gain under 4 meV more in the first or 8 meV in the second, and that gain is counted. One that runs out of steps may have up to 50 meV left. The size correction (after Kumagai and Oba) uses a static permittivity of 12 to 21 by axis.", "Only the nearest neighbours are listed, so longer bonds may be left out.", "The remaining notes are on the crystal's structure and ground state.", "The gap in r²SCAN is typically 20 to 30% too narrow, by our tests."], "caution": "Some of these results are doubtful; see the notes after them.", "structure": {"cell": {"a": 15.112, "b": 5.925, "c": 5.697}, "sites": [["Sr", "8c", 0.1116, 0.0205, 0], ["Sc", "4a", 0, 0, 0.4937], ["Ga", "4b", 0.25, 0.5722, 0.0238], ["O", "4b", 0.25, 0.6592, 0.3447], ["O", "8c", 0.012, 0.7465, 0.2459], ["O", "8c", 0.1441, 0.0663, 0.4721]], "relaxed_in": "r²SCAN", "starting_structure": "a calculated one from the Materials Project"}, "values": {"host_band_gap_eV": 4.5, "stable_charges": null, "transition_levels": [{"charges": "+1/-1", "above_valence_band_eV": null, "below_conduction_band_eV": null}]}, "ground_state": {"method": "r²SCAN", "program": "our DFT code", "energy_above_hull_meV_per_atom": 0, "magnetic_order": "none"}, "notes_on_the_results": {"notes": ["VASP then ran HSE06 on three of the defect's structures and on the perfect cell, with the atoms held. Those are the states that were stable in r²SCAN or might become so, with any other spin that lay lowest in PBEsol but that neither of the two could hold, and the hybrid hasn't tested any other charge. The valence-band top is the perfect cell's highest level, moved by r²SCAN's step from its k-point to the true top, and the gap of 4.5 eV is HSE06's by our DFT code.", "The study in r²SCAN has these doubts. At a charge of −1, but for the move of the conduction-band bottom to HSE06's, electrons are bound hardly more deeply than in the perfect crystal, if at all, and may lie on the host. So that charge isn't counted. Whether a charge more negative than +1 is stable isn't known, since that turns on an energy that this method can't give. The hybrid ran only on its structures, so a level beside a charge of −1 isn't settled here either.", "As the Fermi level rises through the gap, the defect's charge seems to go from +1 to −1. (+1/−1) isn't settled, and came out 4.02 eV above the valence-band top and 0.49 eV below the conduction-band bottom. It takes more than one electron at once (negative U), and there the charge 0 lies 0.46 eV higher by a hydrogen-like estimate.", "Counting from the valence-band top, the study from r²SCAN's energies, in the same gap, has (+1/−1) at 3.98 eV. Not all of that study's levels are settled.", "At a charge of +1, it has 6 O at 2.05 to 2.19 Å, where Sc had 6 O at 2.06 to 2.22 Å. At a charge of −1, it has 6 O at 2.03 to 2.25 Å, where Sc had 6 O at 2.06 to 2.22 Å, and one Ga atom has moved 1.0 Å off its site.", "Where Zr has a partly filled d or f shell, its levels are less sure, since its structures and spins come from semilocal functionals, and a hybrid too can misplace such a shell. At a charge of −1 the extra electrons spread widely from each of the search's usual starting structures that settled in PBEsol, whose conduction band lies too low. So four distorted starting structures were relaxed again at a k-point where that band lies 0.40 eV higher. The lowest structure that kept those electrons localised was relaxed in r²SCAN at the usual k-point, and kept them there too.", "HSE06 often makes so wide a gap too narrow, by a few tenths of an eV or, in the widest, by over 2 eV, so levels may lie further from one edge or both than is given, and one just inside the true gap may be missed."], "on_the_method": {"known_error": "Twenty donors' levels were 0.13 eV from measured ones on average, but the eight deeper than 0.1 eV were 0.3 off and the worst 1.2."}}, "run_times": {"this_property": ["Our DFT code, r²SCAN single point (18 atoms, 32 k-points): 11 s on 4 vCPUs (AMD EPYC).", "Our DFT code, HSE06 single point (18 atoms, 32 k-points): 54 s on 16 vCPUs (AMD EPYC).", "Our DFT code, r²SCAN single point with band energies (18 atoms, 75 k-points, bands at 4 k-points): 16 s on 4 vCPUs (AMD EPYC).", "Our DFT code, r²SCAN DFPT Γ-point phonons, permittivity and Born charges with their ground state (18 atoms, 32 k-points, further k-points of its own for the field's response): 6.7 min on 4 vCPUs (AMD EPYC 7R43).", "pydefect, finite-size charge corrections, 17 runs: 2 to 3 s each on 4 vCPUs, summing to 40 s.", "Its runs, timed or not, include those on the perfect crystal, and the semilocal search for the defect's structures."]}}